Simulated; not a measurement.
{"formula": "Cs2MnSiO4", "space_group": "Cmc2_1", "property": "magnetic ordering temperature, exchange couplings and magnons", "method": {"name": "r²SCAN+U (U = 1.7 eV on Mn) fit to collinear orders' energies, with a classical Monte Carlo", "program": "The DFT code and UppASD 6.0.2", "known_error": "On oxides and fluorides with a U it was mostly too low, and came within a quarter of the measured ordering temperature for 7 of 9 in our first test but only 1 of 11 in a second, where it gave 0.1 to 2 times the measured one, and it was far too high for a ferromagnetic iodide."}, "notes": ["These values belong to the calculated collinear order, which may well not be the real one, and another order would have others.", "The couplings are from the energies of collinear orders, with the relaxed crystal held. 15 runs were made, in cells of up to 32 atoms. The k-meshes have 16 to 45 points.", "The magnons are from linear spin-wave theory without anisotropy.", "The Curie–Weiss temperature is much rougher than an ordering temperature, and can have the wrong sign where couplings compete.", "A coupling's neighbours are the number of such pairs that an atom of its first site has, on average.", "With the same couplings, quantum spins S would have mean-field and Curie–Weiss temperatures (S + 1)/S times as large as these classical ones.", "With a U the couplings and magnons may still be too strong. Classical spins order too low, which can hide that in the temperature.", "The remaining notes are on the crystal's structure and ground state.", "In our tests on oxides of divalent Mn or Ni, the gap in r²SCAN with a U was mostly too narrow, by up to 1.8 eV.", "r²SCAN+U can choose the wrong magnetic order, or give one to a crystal that really has none."], "structure": {"cell": {"a": 5.955, "b": 12.579, "c": 8.212}, "sites": [["Cs", "4a", 0, 0.0776, 0], ["Cs", "4a", 0, 0.4099, 0.1446], ["Mn", "4a", 0, 0.2057, 0.4197], ["Si", "4a", 0, 0.3064, 0.7076], ["O", "4a", 0, 0.1771, 0.6716], ["O", "4a", 0, 0.3577, 0.522], ["O", "8b", 0.2229, 0.3455, 0.8067]], "relaxed_in": "r²SCAN+U (U = 1.7 eV on Mn)", "starting_structure": "a calculated one from the Open Quantum Materials Database"}, "values": {"neel_temperature_K": 4.3, "mean_field_temperature_K": 6.6, "curie_weiss_temperature_K": -8.5, "model_keeps_the_order": true, "magnon_bandwidth_meV": 0.79, "fastest_magnon_speed_km_per_s": 0.49, "slowest_magnon_speed_km_per_s": 0.2, "mean_spins_with_what_they_induce_μB": {"Mn": 5.0}, "chief_couplings": [{"pair": "Mn–Mn", "distance_Å": 5.19, "neighbours": 4, "spins": "opposed", "J_meV": -0.4}, {"pair": "Mn–Mn", "distance_Å": 5.96, "neighbours": 2, "spins": "parallel", "J_meV": -0.12}, {"pair": "Mn–Mn", "distance_Å": 6.96, "neighbours": 4, "spins": "parallel", "J_meV": 0.0}, {"pair": "Mn–Mn", "distance_Å": 8.21, "neighbours": 2, "spins": "parallel", "J_meV": 0.01}, {"pair": "Mn–Mn", "distance_Å": 8.47, "neighbours": 2, "spins": "opposed", "J_meV": -0.17}]}, "ground_state": {"method": "r²SCAN+U", "program": "dft", "energy_above_hull_meV_per_atom": 0, "magnetic_order": "antiferromagnetic"}, "notes_on_the_results": {"notes": ["They are fitted to E = −Σ J e·e over pairs of unit vectors, so a positive J favours parallel spins. There are 6 couplings, out to 8.5 Å, which take in those of longer bonds. Of the couplings, 1 is too small to tell from none, and taken as none. The fit misses the energies by 0.00 meV per spin, where those energies span 2.0 meV per spin.", "All of one atom's couplings add up to: Mn +1.71 meV. In such a sum each counts as positive where it favours this order. In the model, parallel spins lie 2.0 meV per spin above this order, with the structure held.", "In the model this order is stable against every small turn, so no spiral, canting or other order lies lower."]}, "run_times": {"this_property": ["r²SCAN+U single point, 6 runs (spin-polarised): from 33 s (16 atoms, 45 k-points) to 73 s (32 atoms, 16 k-points) on 4 vCPUs (Intel Xeon), summing to 5.2 min.", "r²SCAN+U single point, 9 runs (32 atoms, spin-polarised): from 11 s to 28 s (both of those: 24 k-points) on 16 vCPUs, summing to 3.2 min.", "UppASD, classical Heisenberg Monte Carlo temperature scan with the model's ground state and spin waves (2 spins and 14 couplings per cell, supercells of some thousands of spins): 13 s on 16 vCPUs (Intel Xeon).", "Together these used 76 vCPU-minutes."]}}